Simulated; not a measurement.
{"material": "Ni₃In₇", "family": "compounds of solder joints and wire bonds", "design": {"compound": "Ni3In7", "pad": "Ni", "solder": "In"}, "formula": "Ni3In7", "started_from": "a structure of the plain compound from a list of calculated crystals, copied from a like compound's, which a learned potential may have relaxed", "space_group_of_that_start": "Im-3m", "method": "r²SCAN, at 0 K, with the cell and atoms relaxed and without spin–orbit coupling", "check_against_measurements": {"summary": "For plain compounds the change of volume passed its check against diffraction, where differences between two missed by 1.6 percentage points (root mean square, 106 crystals), or 2.1 for those of Fe and Co (19). Differences in the heat missed calorimetry's by 11 kJ for each mole of atoms on 44 crystals, and by 9 on 8 of Fe and Co. Young's modulus was compared with measurements on 15, one of them calculated in another structure, while Fe₃Al, tried later, gave no value. The energy above rivals is unchecked.", "properties": {"change of volume": {"bar": "met", "least_change_taken_as_resolved": "2.2 percentage points"}, "heat of reaction": {"bar": "missed, with an error in a change of 11 kJ for each mole of atoms, against a bar of 8 and 27 for predicting no change", "least_change_taken_as_resolved": "11.1 kJ/mol of atoms"}, "Young's modulus": {"bar": "missed, with an error in a ratio of a factor of 1.33, against a bar of 1.22 and 1.58 for predicting no change", "least_change_taken_as_resolved": "34%"}}}, "warnings": "The compound is in the lowest of the ordered structures that were tried, which isn't always the one that is known, and it may form only when hot or under pressure. Most measured compounds of Cu, Ni, Fe and Co give out more heat than is calculated, so a positive heat needn't mean that one doesn't form. The rivals are the elements and a list of binary compounds, calculated in the same way, with no solid solutions or ternary compounds. Phonons aren't tested.", "volume_change_on_forming_from_the_solid_elements_percent": -10.19, "heat_of_formation_kJ_per_mole_of_atoms": -17.61, "energy_above_its_rivals_kJ_per_mole_of_atoms": -1.48, "rivals_lowest_mixture_by_shares_of_the_atoms": {"In": 0.25, "Ni2In3": 0.75}, "largest_move_of_an_atom_on_relaxing_angstrom": 0.08, "largest_strain_of_the_cells_shape_percent": 0.0, "passes_the_test_of_stability": true, "test_of_stability": "On relaxing, no atom moves by over 0.6 Å and the cell's shape strains by at most 12%. The crystal also lies at most 5 kJ for each mole of atoms above its rivals, or, if the compound without additives already lies above its own rivals, at most 5 kJ more than that.", "volume_cubic_angstrom_per_atom": 19.35, "density_g_per_cm3": 8.408, "structure_before_relaxing": {"cell_angstrom": [[-4.6439, 4.6439, 4.6439], [4.6439, -4.6439, 4.6439], [4.6439, 4.6439, -4.6439]], "symbols": ["In", "In", "In", "In", "In", "In", "In", "In", "In", "In", "In", "In", "In", "In", "Ni", "Ni", "Ni", "Ni", "Ni", "Ni"], "fractional_positions": [[0.75, 0.5, 0.25], [-0.0, 0.32338, -0.0], [-0.0, 0.67662, 0.0], [0.75, 0.25, 0.5], [0.5, 0.75, 0.25], [-0.0, 0.0, 0.67662], [0.32338, -0.0, 0.0], [0.32338, 0.32338, 0.32338], [0.5, 0.25, 0.75], [-0.0, 0.0, 0.32338], [0.67662, 0.0, 0.0], [0.25, 0.75, 0.5], [0.67662, 0.67662, 0.67662], [0.25, 0.5, 0.75], [0.65289, 0.0, 0.65289], [0.0, 0.65289, 0.65289], [0.34711, 0.0, 0.34711], [0.65289, 0.65289, 0.0], [0.34711, 0.34711, 0.0], [-0.0, 0.34711, 0.34711]]}, "structure_after_relaxing": {"cell_angstrom": [[-4.5907, 4.5907, 4.5907], [4.5907, -4.5907, 4.5907], [4.5907, 4.5907, -4.5907]], "symbols": ["In", "In", "In", "In", "In", "In", "In", "In", "In", "In", "In", "In", "In", "In", "Ni", "Ni", "Ni", "Ni", "Ni", "Ni"], "fractional_positions": [[0.75, 0.5, 0.25], [-0.0, 0.32126, -0.0], [-0.0, 0.67874, -0.0], [0.75, 0.25, 0.5], [0.5, 0.75, 0.25], [-0.0, 0.0, 0.67874], [0.32126, 0.0, -0.0], [0.32126, 0.32126, 0.32126], [0.5, 0.25, 0.75], [-0.0, 0.0, 0.32126], [0.67874, -0.0, -0.0], [0.25, 0.75, 0.5], [0.67874, 0.67874, 0.67874], [0.25, 0.5, 0.75], [0.6446, 0.0, 0.6446], [-0.0, 0.6446, 0.6446], [0.3554, 0.0, 0.3554], [0.6446, 0.6446, -0.0], [0.3554, 0.3554, -0.0], [-0.0, 0.3554, 0.3554]]}, "hill_moduli_GPa": {"young": 129.4, "bulk": 88.5, "shear": 51.5}, "elastic_constants_in_the_relaxed_structures_axes_GPa": [[169.5, 47.9, 47.9, -0.0, -0.0, -0.0], [47.9, 169.5, 47.9, -0.0, -0.0, -0.0], [47.9, 47.9, 169.5, 0.0, -0.0, -0.0], [-0.0, -0.0, 0.0, 46.1, -0.0, 0.0], [-0.0, -0.0, -0.0, -0.0, 46.1, -0.0], [-0.0, -0.0, -0.0, 0.0, -0.0, 46.1]], "elasticity": "Voigt order xx, yy, zz, yz, xz, xy, with engineering shears, from stresses under strains of about 1% with the atoms relaxed. The moduli are Hill's means for random grains.", "run_times": ["r²SCAN relaxation of the cell, 2 runs (20 atoms): 33 to 70 s each on 16 vCPUs (AMD EPYC).", "r²SCAN relaxation in a strained cell, 3 runs (20 atoms): 112 to 226 s each on 16 vCPUs (AMD EPYC, Intel Xeon).", "r²SCAN bands in the DFT code (20 atoms): 21 s on 16 vCPUs (Intel Xeon)."]}